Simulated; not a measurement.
{"formula": "Sr2AuUS5", "space_group": "Cmc2_1", "property": "magnetic ground state among collinear orders", "method": {"name": "r²SCAN", "program": "dft", "known_error": "On compounds of Ce, Yb and the actinides in our tests, it told rightly whether a magnet has a net moment or is an antiferromagnet in 29 of 41, and gave moments to 30 of 43 that have no magnetic order. Its competing phases and elements may have used any of our builds. Put on one zero, their energies agreed within 0.13 meV per atom in nine of ten, but about one magnetic run in fifty ended in another state."}, "notes": ["The moments are spins alone, and a site's is that within a sphere whose radius is about 0.4 of its atom's shortest bond.", "A label such as S1 counts that element's sites, in the structure's order.", "The values with spin–orbit coupling rest on a further run, with no atom moved and the spins started along c. All the others leave it out. A small change in an actinide's spin doesn't show that the coupling matters little.", "The polarisation is averaged over about 0.1 eV.", "A partly filled 5f shell has several states in r²SCAN, and a calculation can end in one that is up to 0.1 eV per atom above the lowest, with another gap and another ranking of the magnetic orders.", "The moments on uranium are the spins alone, without the orbital moment, which opposes the spin and is usually as large or larger. The real moments on uranium, and their order, may be quite different, or they may vanish.", "r²SCAN puts the filled 5f levels of uranium too high and the empty ones too low, which can close a gap, and then makes its magnetic order and spin polarisation unreliable.", "r²SCAN can give a metal moments that are too large, or that the real one lacks, and can choose the wrong order."], "caution": "Some of these results are doubtful; see the notes after them.", "structure": {"cell": {"a": 4.031, "b": 17.471, "c": 12.382}, "sites": [["Sr", "4a", 0, 0.1086, 0], ["Sr", "4a", 0, 0.1189, 0.3667], ["Au", "4a", 0, 0.4523, 0.2402], ["U", "4a", 0, 0.2039, 0.6714], ["S", "4a", 0, 0.057, 0.6294], ["S", "4a", 0, 0.2885, 0.0268], ["S", "4a", 0, 0.2969, 0.3164], ["S", "4a", 0, 0.3533, 0.6791], ["S", "4a", 0, 0.4982, 0.92]], "relaxed_in": "r²SCAN", "starting_structure": "a calculated one from the Alexandria database"}, "values": {"magnetic_order": "ferromagnetic", "kind_of_order_is_decided_in_this_method": false, "net_moment_μB_per_formula_unit": 1.35, "magnetisation_T": 0.072, "site_moments_μB": {"U": 1.48, "S1": -0.06, "S2": -0.07, "S3": -0.07, "S4": -0.06}, "spin_polarisation_at_fermi_level_percent": 57, "with_spin_orbit": {"sizes_of_spin_moments_μB": {"U": 1.31}, "net_spin_moment_μB_per_formula_unit": 1.2}, "without_it_on_the_same_k_points": {"sizes_of_spin_moments_μB": {"U": 1.48}, "net_spin_moment_μB_per_formula_unit": 1.34}, "list_of_orders": [{"order": "spins opposed in none of the U–U pairs at 4.03 Å, none at 6.71 Å and all at 8.97 Å", "energy_meV_per_magnetic_atom": -0.8}, {"order": "spins opposed in none of the U–U pairs at 4.03 Å, half at 6.71 Å and none at 8.97 Å", "energy_meV_per_magnetic_atom": -0.1}, {"order": "parallel spins", "energy_meV_per_magnetic_atom": 0}, {"order": "spins opposed in none of the U–U pairs at 4.03 Å, half at 6.71 Å and all at 8.97 Å", "energy_meV_per_magnetic_atom": 0.1}, {"order": "spins opposed in all of the U–U pairs at 4.03 Å, half at 6.71 Å and half at 8.97 Å", "energy_meV_per_magnetic_atom": 48}]}, "ground_state": {"method": "r²SCAN", "program": "dft", "energy_above_hull_meV_per_atom": 54}, "notes_on_the_results": {"notes": ["By their coarse meshes of k-points, the list's energies can be several meV off.", "The magnetic order is undecided, since the lowest states are too close to rank with confidence. One of them has opposed spins and no net moment, and the values are for another.", "No state is clearly lower than this one, of those found from nine collinear starts. The list's distances and energies, per U, are from rougher runs with fewer k-points, on the structure relaxed from parallel spins. With the full k-points, and relaxed only where that promised a gain, the best other state lies 0.2 meV per U lower. That is so slight that parallel spins are shown by convention. The list leaves out further states, from +0.2 up."]}}